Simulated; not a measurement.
{"formula": "Fe2Pd8Au", "space_group": "C2/m", "property": "orbital make-up of the electronic states", "method": {"name": "r²SCAN, with Löwdin's projections of the states", "program": "our DFT code", "known_error": "In our tests on 61 crystals, our DFT code and VASP agreed within 0.05 eV on a centre and 1 point on a share nine times in ten, but another choice of orbitals often changes a share by 10 to 60% of itself, and typically moves a centre by 0.1 eV, or by 0.3 for an early metal's d and 0.7 for a metal's p."}, "notes": ["Our DFT code projects the states on free atoms' orbitals, made orthogonal by Löwdin's method, and our own script averages over energy, so counts and shares are approximate.", "A shell's centre is the mean energy of the middle 80% of its filled states, over all its element's atoms, and its marks are the means around their 10% and 90% points. Its count includes its share of the bonds, so a formally empty shell has one too.", "Energies are from the Fermi level, and states are counted down to −12 eV. A shell may have gaps between its marks, so its centre is a mean and needn't be a level. Weight in a distant band can pull a mark far out, and the centre too.", "Densities of states are of both spins, and are converged to about 5%, except beside narrow peaks and in dips. Those at the Fermi level are averaged over about 0.1 eV, so beside a steep edge they take in its tail.", "The rest of the states lies in shells that aren't named, such as most elements' outer s, or in no orbital, as between the atoms. Most metals' empty p shells aren't projected on, so their neighbours' counts and shares take in part of that weight.", "These states are calculated without spin–orbit coupling, which would split Au 5d.", "The remaining notes are on the crystal's structure and ground state.", "r²SCAN puts the magnetic metals Cr, Fe and Co too low in energy beside many of their compounds, so one that has been made can seem unstable, most of all where that element is among its competing phases.", "r²SCAN can give a metal moments that are too large, or that the real one lacks, and can choose the wrong order."], "structure": {"cell": {"a": 13.877, "b": 3.94, "c": 6.237, "beta": 107.1}, "sites": [["Fe", "4i", 0.276, 0, 0.3476], ["Pd", "4i", 0.1012, 0, 0.4657], ["Pd", "4i", 0.1823, 0, 0.9164], ["Pd", "4i", 0.3521, 0, 0.7901], ["Pd", "4i", 0.4532, 0, 0.2746], ["Au", "2a", 0, 0, 0]], "relaxed_in": "r²SCAN", "starting_structure": "a calculated one from the Alexandria database"}, "values": {"filled_shells": {"Fe 3d": {"electrons_per_atom": 6.3, "centre_eV": -4.03, "lower_mark_eV": -5.5, "upper_mark_eV": -1.3}, "Pd 4d": {"electrons_per_atom": 9.3, "centre_eV": -2.76, "lower_mark_eV": -5.0, "upper_mark_eV": -0.9}, "Au 5d": {"electrons_per_atom": 9.7, "centre_eV": -4.21, "lower_mark_eV": -5.5, "upper_mark_eV": -1.6}}, "states_at_the_fermi_level_per_eV_per_atom": 0.62, "mean_states_per_eV_per_atom_in_ranges_from_the_fermi_level": {"−1.5 to 0 eV": 1.29, "−0.3 to 0 eV": 0.62, "0 to 0.3 eV": 0.61, "0 to 1.5 eV": 0.71}, "shares_at_the_fermi_level_percent": {"Pd 4d": 54, "Fe 3d": 23, "Au 5d": 3, "the rest": 20}, "states_at_the_fermi_level_per_eV_per_atom_of_its_element": {"Fe 3d": 0.79, "Pd 4d": 0.46, "Au 5d": 0.2}}, "ground_state": {"method": "r²SCAN", "program": "our DFT code", "energy_above_hull_meV_per_atom": 7, "magnetic_order": "ferromagnetic"}, "notes_on_the_results": {"notes": ["Within 1.5 eV of the Fermi level the density of states, per eV and atom and averaged over about 0.1 eV, is highest (1.85) at the lower end of that range. Within 1.5 eV of the Fermi level it is lowest (0.43) at the upper end of that range."]}, "run_times": {"this_property": ["Our DFT code, r²SCAN single point with density of states (11 atoms, 600 k-points, 3,179-point k-mesh for the density of states, spin-polarised): 3.2 min on 16 vCPUs (AMD EPYC)."]}}